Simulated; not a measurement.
{"formula": "Cs2Li2SrBr6", "space_group": "C2/m", "property": "Bader charges", "method": {"name": "r²SCAN+rVV10, with Bader's analysis of the density", "program": "our DFT code", "known_error": "In our tests on over 100 crystals, our DFT code's and VASP's mean charges of an element differed by 0.01 e in the median, and by about 0.3 e at most, in perchlorates, where our DFT code's match a calculation with all the electrons."}, "notes": ["A Bader charge is not an oxidation state: in a salt it's usually smaller, and in an alloy it also counts how the atoms share the space.", "Our own script averages the atoms' charges, and gives any maximum of the density on a bond between two like atoms of a non-metal or metalloid to those atoms.", "The remaining notes are on the crystal's structure and ground state.", "The gap of a halide in r²SCAN+rVV10 is typically 25 to 35% too narrow, by our tests."], "structure": {"cell": {"a": 13.774, "b": 7.915, "c": 8.275, "beta": 117.2}, "sites": [["Cs", "4i", 0.2195, 0, 0.6883], ["Li", "4i", 0.4366, 0, 0.2623], ["Sr", "2a", 0, 0, 0], ["Br", "4i", 0.2437, 0, 0.1463], ["Br", "8j", 0.0432, 0.2512, 0.2989]], "relaxed_in": "r²SCAN+rVV10", "starting_structure": "a calculated one from the Alexandria database"}, "values": {"mean_charges_e": {"Cs": 0.86, "Li": 0.89, "Sr": 1.59, "Br": -0.85}, "mean_basin_volumes_Å3": {"Cs": 41.7, "Li": 4.1, "Sr": 19.2, "Br": 47.4}}, "ground_state": {"method": "r²SCAN+rVV10", "program": "our DFT code", "energy_above_hull_meV_per_atom": 63, "magnetic_order": "none"}, "run_times": {"this_property": ["Our DFT code, r²SCAN+rVV10 single point with Bader charges (11 atoms, 120 k-points): 6 s on 16 vCPUs (AMD EPYC)."]}}